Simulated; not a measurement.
{"defect": "interstitial Si", "place": "3.6 Å into the amorphous SiO₂ from interface 2, the C face, (000-1), of 4H-SiC under SiO₂", "stack": "SiO₂ on the polar faces of 4H-SiC", "series": ["interstitial Si in a stack of SiO₂ on the polar faces of 4H-SiC, by its depth at interface 2, the C face, (000-1), of 4H-SiC under SiO₂"], "model": "The clean cell has 282 atoms and is 11.1 × 11.1 Å in the plane. It repeats 15 Å of 4H-SiC and 11 Å of amorphous SiO₂, with no vacuum. In the plane the 4H-SiC has r²SCAN's lattice constant (a = 3.078 Å). The film is one small, fully bonded network of about 2.2 g/cm³, which stands in for the glass. Interface 1 has 11 Si–O bonds to the film, with one C adatom on three Si. Interface 2 has eight C–Si and three C–O bonds to the film. The cell is one of 48 networks that were annealed by switching bonds under a model of springs, with eight H atoms on chosen sorts of site. The learned potential PET-MAD relaxed the lowest, and r²SCAN chose among eight for a low energy, a clean gap, a small field in the channel and a usual density. The cell was aged until 47 anneals and pushes with PET-MAD proposed nothing that r²SCAN put 0.01 eV lower. r²SCAN then relaxed its atoms and its period. A real interface has many local structures, and this is only one.", "method": "Plane-wave PAW DFT in our DFT code, with waves that fade out about a cutoff of 510 eV and end at 561, the one k-point (¼, ¼, ¼) and 0.01 eV of Gaussian smearing. The meta-GGA r²SCAN and the screened hybrid HSE06 each relaxed all the atoms, at a fixed lattice. The learned potential PET-MAD, which knows no charge, relaxed 112 starts near this site and proposed 32 forms. Rough neutral single points, and then the relaxed states' orbitals, suggested which charges could be stable with the Fermi level between about -1.6 and 4.7 eV on HSE06's scale below. No charge past ±4 was tried, nor past ±2 in a cell that differs from the clean one only by an O atom or an added H. r²SCAN relaxed the likeliest forms, and some that were built by rule, with the charge +2, +1, 0, −1, −2 or −3. In each charge that it held, it also relaxed any new form among the lowest two that another learned potential found from those forms and 32 or more distortions. That search had two rounds, whose starts and forms are counted together, repeats included. The second had more and other distortions, and handed up to twice as many forms to r²SCAN. HSE06 relaxed the lowest of them and further starts, with the charge +2, +1, 0, −1 or −2. Each charge's lowest state was then solved again, in every functional, with a free spin and a search for lower electronic states. A charge counts only if it stays at the defect. Its periodic images are removed by this study's own solution of Komsa and Pasquarello's model, with a Gaussian charge and a fitted dipole between layers of calculated permittivity, lined up at the far atoms. As a check, HSE06 relaxed each state again in a cell of twice the area, without that search. A layer's band edges are calculated apart, in the same functional on a k-mesh, and lined up by the potential at its inner atoms. They are the bulk material's, and lack a thin layer's confinement, though a monolayer's are those of the lone sheet. A crystal's have r²SCAN's shift from spin–orbit coupling, which nothing else has, and a glass's lie in the tails of its bands. No energy has vibrations or temperature.", "known_errors": "Against 10 measured levels of dangling bonds at Si and SiC under SiO₂, HSE06 was 0.58 eV off on average (28% of the gap). That failed our check, as it did no better between like cases than predicting no change. On Si its +1/0 levels were on average 0.31 eV too low (28%), and its 0/−1 levels 0.13 eV too high (12%). On the hollow site, which was tried afterwards, its +1/0 level was 0.43 eV too low (13%), and its 0/−1 level 0.92 eV too high (28%). Against 46 measured levels of main-group defects in bulk crystals, placed in the middle of such stacks' channels, HSE06 gave a value for 43, and was 0.13 eV off on average (7% of the gap). That missed our marks, but beat predicting no change between like cases. Against 24 measured levels of transition metals placed likewise, HSE06 was 0.18 eV off on average (13% of the gap). That passed our check. Against 9 measured levels in insulators, which are less surely assigned, HSE06 gave a value for 7, and was 0.54 eV off on average (8% of the insulator's calculated gap), mostly too low. That missed our marks, but beat predicting no change between like cases. Against 36 measured valence offsets at insulators, HSE06 was 0.73 eV off on average (36% of their size), mostly too low. That missed our marks, but beat predicting no change between like cases. HSE06's isotropic hyperfine couplings were a median of 22% from 9 measured ones. That missed our marks, but beat predicting no change between like cases. This stack's HSE06 barrier for holes from 4H-SiC into amorphous SiO₂, at its (0001) face, is 0.64 eV (23%) under the median of 4 laboratories' measurements, which span 1.1 eV. This stack's HSE06 barrier for electrons from the valence edge of 4H-SiC into amorphous SiO₂, at its (0001) face, is 0.72 eV (12%) under one laboratory's measurement. A 4×4 k-mesh moved r²SCAN's formation energies of seven defects by up to 0.03 eV (about 1%) in a stack on Si that is 12 Å wide, and a Si vacancy's by 0.18 eV (about 5%) in one of 11 Å. The search for forms had one round unless the method says two, and it can miss a lower one, above all in a glass. After one round, a harder search put some charge over 0.1 eV lower in r²SCAN in 18 of 70 random defects, by 0.55 eV on average (19% of those formation energies) and up to 1.3. After two, a third round did so in 8 of 50 others, by 0.47 eV on average (23% of those formation energies) and up to 1.0. A state with fewer than two unpaired electrons had our DFT code's light search for lower electronic states, and its standard one lowered none of 180 such states. In 139 defects, VASP's r²SCAN levels on the same structures differed by 0.02 eV on average (0.8% of the first layer's HSE06 gap).", "notes": ["In HSE06 these atoms have left their sites in the clean stack, by up to 1.7 Å: in charge +2, O252; in charge −2, O275. The energies and levels of such a charge include that rearrangement.", "In HSE06's charge +1, 0 and −1 the defect's rebonding has left C6 short of a bond, about 7 Å away and 1.0 Å into the 4H-SiC from interface 2, the C face, (000-1), of 4H-SiC under SiO₂. In charge +1 an unpaired electron is centred there. A carrier on such an atom counts as staying at the defect, but the place given and the model of the images don't follow it there. ", "The defect may have further levels in its own layer's wider gap, since a charge whose orbital lies in the bands of 4H-SiC can't be kept on it here.", "In charge −2 it lies 1.1 Å into the amorphous SiO₂ from interface 2, the C face, (000-1), of 4H-SiC under SiO₂.", "At a level outside the gap of 4H-SiC, one of the two charges would in time give its carrier to those bands. It stays at the defect here, since this thin cell's gap is wider or its own atoms hold it."], "conventions": "Edges, levels and orbitals count from each functional's own valence edge of 4H-SiC, where that layer comes nearest to the defect. A formation energy has the Fermi level there, and exchanges atoms with Si. A solid element has its r²SCAN structure, a dense k-mesh, and no spin unless it's Cr, Mn, Fe, Co or Ni. Atoms keep their numbers in the clean stack. The near atoms' places count from the defect's centre, with z across the layers. Each is at its periodic image nearest that, so a bond may cross the cell's edge. An IAO charge is an atom's charge in our DFT code's intrinsic atomic orbitals. A distortion includes any shift of whole layers against each other, which so small a cell can exaggerate.", "band_edges_eV": {"HSE06": {"4H-SiC": {"valence": 0.0, "conduction": 3.13}, "amorphous SiO₂": {"valence": -2.21, "conduction": 5.26}}, "HISS": {"4H-SiC": {"valence": 0.0, "conduction": 3.67}, "amorphous SiO₂": {"valence": -2.55, "conduction": 5.99}}, "TASK": {"4H-SiC": {"valence": 0.0, "conduction": 2.96}, "amorphous SiO₂": {"valence": -1.99, "conduction": 6.51}}, "r²SCAN": {"4H-SiC": {"valence": 0.0, "conduction": 2.6}, "amorphous SiO₂": {"valence": -1.79, "conduction": 4.57}}, "G₀W₀ from HSE06, in the bulk crystal, on HSE06's scale, with no like correction to the defect's levels": {"known_error": "G₀W₀'s edges aren't shown to be better than the hybrids'.", "4H-SiC": {"valence": -0.68, "conduction": 3.01}}}, "lowest held charges as the Fermi level rises through the gap of 4H-SiC": {"HSE06": ["+1", "0"], "HISS": ["+1", "0", "−1"], "TASK": ["+1", "0", "−1"], "r²SCAN": ["+1", "0"]}, "charge_transition_levels": [{"charges": "+2/+1", "eV": {"HSE06": -0.93, "HISS": -0.76, "r²SCAN": -1.55}, "against 4H-SiC": {"under the valence edge": ["HSE06", "HISS", "TASK", "r²SCAN"]}, "in_HSE06": {"both_charges_can_be_the_lowest": true, "mass_weighted_distortion_angstrom_root_u": 14.4, "note": "The two charges differ in their bonds, so the distortion and any relaxation energy include that rebonding, which may have a barrier.", "from the edges of 4H-SiC, eV": {"over_valence": -0.93, "under_conduction": 4.07}, "from the edges of amorphous SiO₂, eV": {"over_valence": 1.28, "under_conduction": 6.19}, "eV in a cell of twice the area": -1.08}}, {"charges": "+1/0", "eV": {"HSE06": 1.66, "TASK": 1.28, "r²SCAN": 1.3}, "against 4H-SiC": {"in the gap": ["HSE06", "HISS", "TASK", "r²SCAN"]}, "in_HSE06": {"both_charges_can_be_the_lowest": true, "mass_weighted_distortion_angstrom_root_u": 1.7, "from the edges of 4H-SiC, eV": {"over_valence": 1.66, "under_conduction": 1.48}, "from the edges of amorphous SiO₂, eV": {"over_valence": 3.87, "under_conduction": 3.6}, "at the fixed atoms of charge +1": {"vertical_level_eV": 2.26, "relaxation_energy_eV": 0.6}, "eV in a cell of twice the area": 1.67}}, {"charges": "0/−1", "eV": {"HSE06": 3.16, "HISS": 3.43, "TASK": 2.89, "r²SCAN": 2.65}, "against 4H-SiC": {"over the conduction edge": ["HSE06", "r²SCAN"], "in the gap": ["HISS", "TASK"]}, "in_HSE06": {"both_charges_can_be_the_lowest": true, "mass_weighted_distortion_angstrom_root_u": 2.5, "note": "The two charges differ in their bonds, so the distortion and any relaxation energy include that rebonding, which may have a barrier.", "from the edges of 4H-SiC, eV": {"over_valence": 3.16, "under_conduction": -0.02}, "from the edges of amorphous SiO₂, eV": {"over_valence": 5.37, "under_conduction": 2.1}, "at the fixed atoms of charge 0": {"vertical_level_eV": 3.79}, "at the fixed atoms of charge −1": {"vertical_level_eV": 2.25, "relaxation_energy_eV": 0.91}, "eV in a cell of twice the area": 3.24}}, {"charges": "−1/−2", "against 4H-SiC": {"over the conduction edge": ["HSE06", "HISS", "TASK", "r²SCAN"]}, "in_HSE06": {"both_charges_can_be_the_lowest": true, "mass_weighted_distortion_angstrom_root_u": 32.6, "note": "The two charges differ in their bonds, so the distortion and any relaxation energy include that rebonding, which may have a barrier.", "from the edges of 4H-SiC, eV": {"under_conduction": -1.62}, "from the edges of amorphous SiO₂, eV": {"over_valence": 6.97, "under_conduction": 0.5}, "at the fixed atoms of charge −2": {"vertical_level_eV": 2.15, "relaxation_energy_eV": 2.61}, "eV in a cell of twice the area": 4.63}}], "U = E(q+1) + E(q−1) − 2E(q), in eV, by q": {"+1": {"HSE06": 2.59, "HISS": 2.82, "TASK": 3.11, "r²SCAN": 2.85}, "0": {"HSE06": 1.5, "HISS": 1.37, "r²SCAN": 1.35}}, "to_add_to_HSE06's_formation_energies_eV": {"with Si from amorphous SiO₂ that is in equilibrium with the element O": 8.58}, "charges_tried_and_not_held": {"r²SCAN": {"−3": "an electron lay in the stack's own empty states, wholly or in part"}}, "agreement_of_the_functionals": {"formation_energies_of_one_sign": "4 of 5"}, "run_times": ["r²SCAN relaxation in our DFT code (282 atoms): 48 s on 16 vCPUs (AMD EPYC).", "search of the defect's forms with the learned potential PET-MAD, 2 runs (283 atoms): 683 to 926 s each on 16 vCPUs (AMD EPYC, Intel Xeon).", "r²SCAN single point with a search for lower states in our DFT code (282 atoms): 100 s on 16 vCPUs (AMD EPYC).", "r²SCAN rough single points on the proposed forms in our DFT code, 8 runs (283 atoms): 109 to 170 s each on 16 vCPUs (AMD EPYC 9755, Intel Xeon 6975P-C).", "r²SCAN relaxation in our DFT code, 53 runs (282 to 283 atoms): 10 to 30 s each on one H100.", "relaxations with a learned potential, and not DFT, 10 runs (283 atoms): 9 to 21 s each on one shared H100.", "r²SCAN single point with a search for lower states in our DFT code, 12 runs (283 atoms): 12 to 25 s each on one H100.", "HSE06 relaxation in our DFT code (282 atoms): 221 s on 16 vCPUs (AMD EPYC).", "HSE06 single point with a search for lower states in our DFT code (282 atoms): 29 s on one H200.", "HSE06 relaxation in our DFT code, 10 runs (283 to 565 atoms): 15 to 72 s each on one H100.", "HSE06 single point with a search for lower states in our DFT code, 9 runs (283 atoms): 36 to 63 s each on one H100.", "HISS single point with a search for lower states in our DFT code, 5 runs (283 atoms): 48 to 61 s each on one H100.", "HISS single point with a search for lower states in our DFT code (282 atoms): 53 s on one H200.", "TASK single point with a search for lower states in our DFT code, 5 runs (283 atoms): 12 to 16 s each on one H100.", "TASK single point with a search for lower states in our DFT code (282 atoms): 84 s on 16 vCPUs (AMD EPYC).", "HSE06 relaxation in our DFT code (564 atoms): 32 s on one H200."]}